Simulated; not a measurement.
{"formula": "C12H18Fe3N4O18", "space_group": "P-1", "property": "electric field gradients and quadrupole couplings", "method": {"name": "r²SCAN+U+rVV10 (U = 2.5 eV on Fe)", "program": "dft", "known_error": "In our tests on 74 crystals, none a known magnet or with a U, 83 quadrupole couplings lay typically 10% from the measured ones, but small ones can be far off, and in four salts with nearly degenerate d orbitals Fe's Mössbauer splittings were mostly 1.6 to 3 times too large."}, "notes": ["The gradients are for atoms at rest. Vzz is the tensor's principal value of largest size. A coupling is the size of eQVzz/h, for the isotope's tabulated quadrupole moment Q (Stone, IAEA, INDC(NDS)-0833, 2021). A site's number counts its element's sites in the structure's order.", "The gradients are those of the magnetic state, whose order, uneven filling of the orbitals or slight distortion can give a site a gradient or an asymmetry that the structure's symmetry forbids. Where it makes a site's atoms differ, the largest is given. An NQR line leaves out the hyperfine field of that order, which would split it.", "Our tests had no ²H, and no ¹⁴N in a molecule. Where water or a CH₃, NH₃ or NH₄ group turns, a measured coupling is an average, and can be far smaller.", "The remaining notes are on the crystal's structure and ground state.", "In our tests on oxides, the gap in r²SCAN with a U missed measured ones by 0.5 eV on average, and was about as often too wide as too narrow.", "r²SCAN+U+rVV10 can choose the wrong magnetic order, or give one to a crystal that really has none."], "caution": "Some of these results are doubtful; see the notes after them.", "structure": {"cell": {"a": 7.266, "b": 8.846, "c": 9.176, "alpha": 109.98, "beta": 109.73, "gamma": 97.98}, "sites": [["N", "2i", 0.1012, 0.1803, 0.2606], ["N", "2i", 0.1079, 0.2705, 0.5383], ["H", "2i", 0.2534, 0.6933, 0.2465], ["H", "2i", 0.3001, 0.8363, 0.4218], ["H", "2i", 0.2968, 0.8629, 0.9569], ["H", "2i", 0.3238, 0.5952, 0.4803], ["H", "2i", 0.3745, 0.9787, 0.1552], ["H", "2i", 0.3742, 0.8261, 0.681], ["H", "2i", 0.3297, -0.0147, 0.6646], ["H", "2i", 0.4776, 0.2646, 0.9767], ["H", "2i", 0.4727, 0.6406, 0.126], ["Fe", "1a", 0, 0, 0], ["Fe", "2i", 0.103, 0.2453, 0.7669], ["C", "2i", 0.0499, 0.1481, 0.3788], ["C", "2i", 0.196, 0.3374, 0.2973], ["C", "2i", 0.2009, 0.427, 0.5715], ["C", "2i", 0.2278, 0.3685, 0.1546], ["C", "2i", 0.2403, 0.556, 0.7453], ["C", "2i", 0.2501, 0.4686, 0.4541], ["O", "2i", 0.0621, 0.9951, 0.6619], ["O", "2i", 0.1336, 0.2477, 0.0078], ["O", "2i", 0.1819, 0.5036, 0.8383], ["O", "2i", 0.2155, 0.7931, 0.2989], ["O", "2i", 0.2828, 0.9603, 0.0399], ["O", "2i", 0.3269, 0.7074, 0.788], ["O", "2i", 0.3385, 0.508, 0.1898], ["O", "2i", 0.4147, 0.9117, 0.6432], ["O", "2i", 0.429, 0.265, 0.8646]], "relaxed_in": "r²SCAN+U+rVV10 (U = 2.5 eV on Fe)", "starting_structure": "a measured one from the Crystallography Open Database"}, "values": {"sites": {"N1": {"Vzz_1e21_V_per_m2": -6.34, "asymmetry": 0.24, "Vzz_axis": "at 57° to its shortest bond (to C)", "isotope": "14N", "quadrupole_coupling_size_MHz": 3.13, "highest_NQR_line_MHz": 2.54}, "N2": {"Vzz_1e21_V_per_m2": -6.63, "asymmetry": 0.18, "Vzz_axis": "at 57° to its shortest bond (to C)", "isotope": "14N", "quadrupole_coupling_size_MHz": 3.28, "highest_NQR_line_MHz": 2.6}, "H1": {"Vzz_1e21_V_per_m2": 3.67, "asymmetry": 0.11, "isotope": "2H", "quadrupole_coupling_size_MHz": 0.254, "highest_NQR_line_MHz": 0.197}, "H2": {"Vzz_1e21_V_per_m2": 3.23, "asymmetry": 0.15, "isotope": "2H", "quadrupole_coupling_size_MHz": 0.223, "highest_NQR_line_MHz": 0.175}, "H3": {"Vzz_1e21_V_per_m2": 3.4, "asymmetry": 0.14, "isotope": "2H", "quadrupole_coupling_size_MHz": 0.235, "highest_NQR_line_MHz": 0.185}, "H4": {"Vzz_1e21_V_per_m2": 2.96, "asymmetry": 0.06, "isotope": "2H", "quadrupole_coupling_size_MHz": 0.205, "highest_NQR_line_MHz": 0.156}, "H5": {"Vzz_1e21_V_per_m2": 3.31, "asymmetry": 0.14, "isotope": "2H", "quadrupole_coupling_size_MHz": 0.229, "highest_NQR_line_MHz": 0.18}, "H6": {"Vzz_1e21_V_per_m2": 3.28, "asymmetry": 0.11, "isotope": "2H", "quadrupole_coupling_size_MHz": 0.227, "highest_NQR_line_MHz": 0.176}, "H7": {"Vzz_1e21_V_per_m2": 3.78, "asymmetry": 0.1, "isotope": "2H", "quadrupole_coupling_size_MHz": 0.261, "highest_NQR_line_MHz": 0.203}, "H8": {"Vzz_1e21_V_per_m2": 3.96, "asymmetry": 0.1, "isotope": "2H", "quadrupole_coupling_size_MHz": 0.274, "highest_NQR_line_MHz": 0.212}, "H9": {"Vzz_1e21_V_per_m2": 3.47, "asymmetry": 0.11, "isotope": "2H", "quadrupole_coupling_size_MHz": 0.24, "highest_NQR_line_MHz": 0.187}, "Fe1": {"Vzz_1e21_V_per_m2": 16.5, "asymmetry": 0.49}, "Fe2": {"Vzz_1e21_V_per_m2": 17.5, "asymmetry": 0.1}, "C1": {"Vzz_1e21_V_per_m2": 2.34, "asymmetry": 0.12}, "C2": {"Vzz_1e21_V_per_m2": 3.26, "asymmetry": 0.54}, "C3": {"Vzz_1e21_V_per_m2": 3.19, "asymmetry": 0.53}, "C4": {"Vzz_1e21_V_per_m2": 3.45, "asymmetry": 0.33}, "C5": {"Vzz_1e21_V_per_m2": 3.64, "asymmetry": 0.23}, "C6": {"Vzz_1e21_V_per_m2": 2.28, "asymmetry": 0.12}, "O1": {"Vzz_1e21_V_per_m2": -13.5, "asymmetry": 0.91, "isotope": "17O", "quadrupole_coupling_size_MHz": 8.34, "highest_NQR_line_MHz": 2.24}, "O2": {"Vzz_1e21_V_per_m2": -10.3, "asymmetry": 0.96, "isotope": "17O", "quadrupole_coupling_size_MHz": 6.38, "highest_NQR_line_MHz": 1.7}, "O3": {"Vzz_1e21_V_per_m2": -12.0, "asymmetry": 0.6, "isotope": "17O", "quadrupole_coupling_size_MHz": 7.41, "highest_NQR_line_MHz": 2.09}, "O4": {"Vzz_1e21_V_per_m2": -13.2, "asymmetry": 0.75, "isotope": "17O", "quadrupole_coupling_size_MHz": 8.16, "highest_NQR_line_MHz": 2.25}, "O5": {"Vzz_1e21_V_per_m2": -13.7, "asymmetry": 0.69, "isotope": "17O", "quadrupole_coupling_size_MHz": 8.47, "highest_NQR_line_MHz": 2.36}, "O6": {"Vzz_1e21_V_per_m2": -12.1, "asymmetry": 0.58, "isotope": "17O", "quadrupole_coupling_size_MHz": 7.49, "highest_NQR_line_MHz": 2.12}, "O7": {"Vzz_1e21_V_per_m2": -14.2, "asymmetry": 0.39, "isotope": "17O", "quadrupole_coupling_size_MHz": 8.8, "highest_NQR_line_MHz": 2.57}, "O8": {"Vzz_1e21_V_per_m2": -12.1, "asymmetry": 0.94, "isotope": "17O", "quadrupole_coupling_size_MHz": 7.48, "highest_NQR_line_MHz": 2.0}, "O9": {"Vzz_1e21_V_per_m2": -13.9, "asymmetry": 0.77, "isotope": "17O", "quadrupole_coupling_size_MHz": 8.62, "highest_NQR_line_MHz": 2.37}}}, "ground_state": {"method": "r²SCAN+U+rVV10", "program": "dft", "energy_above_hull_meV_per_atom": 109, "magnetic_order": "ferrimagnetic", "kind_of_order_is_decided_in_this_method": false}, "notes_on_the_results": {"notes": ["By Löwdin's projections, N1's p orbital along the axis of Vzz holds 1.57 electrons, and the two across it 1.22 each on average; N2's p orbital along the axis of Vzz holds 1.57 electrons, and the two across it 1.21 each on average. These counts move charge from anions to cations, so they compare only between sites with like neighbours, and to about 0.03 electron. In our tests such counts followed large changes of a gradient, but not always those of about 10%.", "Where the asymmetry is near 1, Vzz's sign and axis say little.", "The remaining notes are on the crystal's structure and ground state.", "Its volume ends 5% smaller than in the measured structure from which it began. The calculation leaves out thermal and zero-point expansion.", "The magnetic order is undecided, since the lowest states are too close to rank with confidence.", "The electrons with a U may settle in several states, and this is the lowest that a search found in this cell."]}, "run_times": {"this_property": ["r²SCAN+U+rVV10 single point with electric field gradients (55 atoms, 80 k-points, spin-polarised): 2.5 min on 16 vCPUs (AMD EPYC).", "r²SCAN+U+rVV10 single point (55 atoms, 80 k-points, spin-polarised): 3.0 min on 16 vCPUs (AMD EPYC).", "Together these used 88 vCPU-minutes."]}}